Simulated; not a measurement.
{"formula": "SiC", "space_group": "R3m", "property": "point defect", "of": {"defect": "B on Si's site", "site": ["Si", "3a", 0, 0, 0.5334]}, "method": {"name": "DD-RSH-CAM supercell at one k-point, with the atoms held where r²SCAN left them after a search in PBEsol, and corrected for its size", "program": "VASP 6.6.1, with our DFT code for the band gap and the permittivities, and pydefect 0.10.1 for the correction", "known_error": "Four deep acceptors' levels were 0.4 to 1.2 eV deeper than measured."}, "notes": ["Charges from +1 to −1 were calculated, in a supercell of 120 atoms whose images lie 10.7 Å apart. There, at one mean-value k-point, away from Γ, VASP relaxed eight defect structures with PBEsol, and then, with r²SCAN, the best at each charge that the defect held. A relaxation stops, often at its first step in the second functional, once it is predicted to gain under 4 meV more in the first or 8 meV in the second, and that gain is counted. One that runs out of steps may have up to 50 meV left. The size correction (after Kumagai and Oba) uses a static permittivity of 9.8 to 10.3 by axis. Of three sites it is on the one that is lowest at a charge of −1, by 0.02 and 0.06 eV in PBEsol. Its other charges were started only there, and on another site its levels may differ. Of the five sites that Si has, only three were calculated.", "The remaining notes are on the crystal's structure and ground state.", "The gap in r²SCAN is typically 20 to 30% too narrow, by our tests."], "caution": "Some of these results are doubtful; see the notes after them.", "values": {"stable_charges": null, "transition_levels": null}, "structure": {"cell": {"a": 3.078, "c": 37.775}, "sites": [["Si", "3a", 0, 0, 0], ["Si", "3a", 0, 0, 0.1334], ["Si", "3a", 0, 0, 0.2668], ["Si", "3a", 0, 0, 0.5334], ["Si", "3a", 0, 0, 0.7334], ["C", "3a", 0, 0, 0.05], ["C", "3a", 0, 0, 0.1833], ["C", "3a", 0, 0, 0.3167], ["C", "3a", 0, 0, 0.5835], ["C", "3a", 0, 0, 0.7835]], "relaxed_in": "r²SCAN", "starting_structure": "a calculated one from the Materials Project"}, "ground_state": {"method": "r²SCAN", "program": "our DFT code", "energy_above_hull_meV_per_atom": 0, "magnetic_order": "none"}, "notes_on_the_results": {"notes": ["VASP then ran DD-RSH-CAM on three of the defect's structures and on the perfect cell, with the atoms held. Those are the states that were stable in r²SCAN or might become so, and the hybrid hasn't tested any other charge. The valence-band top is the perfect cell's highest level, moved by r²SCAN's step from its k-point to the true top, and the gap of 3.1 eV is DD-RSH-CAM's by our DFT code. DD-RSH-CAM's share of exact exchange falls from 100% at short range to 15% at long range, which is the inverse of the crystal's electronic permittivity, and is half way between at 0.3 Å.", "Its levels in DD-RSH-CAM aren't settled, since at a charge of 0 a carrier has a wide orbital, which in so small a cell gains up to 0.3 eV too much by exchange with itself.", "Counting from the valence-band top, the study from r²SCAN's energies, in HSE06's gap of 2.9 eV, has (0/−1) at 0.47 eV. That puts (0/−1) 2.38 eV below HSE06's conduction-band bottom. That study's energy at a charge of 0 isn't plain r²SCAN's, whose self-interaction tends to spread a carrier. The trapped hole's energy is taken from its orbital, as calculated in the same structure without that carrier.", "These further numbers aren't settled. By DD-RSH-CAM's own states, at 0 and −1, (0/−1) lies 0.53 eV above the valence-band top. The energy of so spread a hole depends on the cell. At its one k-point, the perfect crystal's highest filled level lies 0.16 eV below the valence-band top, and the hole gains up to 0.25 eV by exchange with itself.", "The remaining notes are on the crystal's structure and ground state.", "Another structure of this formula is level with the crystal within the error of its estimate. The estimate rests on a stored DFT result in VASP's r²SCAN, shifted by a fit to the scale of our DFT code's r²SCAN. Only the shift depends on a structure that a learned potential relaxed."]}, "run_times": {"this_property": ["Our DFT code, r²SCAN DFPT permittivity and Born charges with their ground state (10 atoms, 121 k-points, 256-point k-mesh for the density and further k-points of its own for the field's response): 13 s on 16 vCPUs (AMD EPYC).", "Our DFT code, RPA@r²SCAN dielectric matrix at one q-point with its ground state (10 atoms, 16 k-points, 927 empty bands, 150 eV screening cutoff): 15 s on 16 vCPUs (AMD EPYC).", "Our DFT code, DD-RSH-CAM single point (10 atoms, 121 k-points): 3.4 min on 16 vCPUs (AMD EPYC).", "Our DFT code, DD-RSH-CAM's screened stand-in single point with band energies (10 atoms, 121 k-points, bands at 2 k-points): 3.7 min on 16 vCPUs (AMD EPYC).", "Our DFT code, r²SCAN single point (10 atoms, 121 k-points): 5 s on 4 vCPUs (AMD EPYC).", "Our DFT code, HSE06 single point with band energies (10 atoms, 121 k-points, bands at 2 k-points): 2.6 min on 16 vCPUs (AMD EPYC).", "Our DFT code, r²SCAN single point with band energies (10 atoms, 200 k-points, bands at 4 k-points): 7 s on 4 vCPUs (AMD EPYC).", "Our DFT code, r²SCAN DFPT Γ-point phonons, permittivity and Born charges with their ground state (10 atoms, 121 k-points, 256-point k-mesh for the density and further k-points of its own for the field's response): 18 s on 16 vCPUs (AMD EPYC).", "pydefect, finite-size charge corrections, 12 runs: 2 to 3 s each on 4 vCPUs, summing to 26 s.", "Its runs, timed or not, include those on the perfect crystal, and the semilocal search for the defect's structures."]}}